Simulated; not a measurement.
{"formula": "KIn(SeO3)2", "space_group": "Pnma", "property": "effective masses", "method": {"name": "r²SCAN without spin–orbit coupling or phonons, as the bare bands' conductivity masses, averaged over each edge's carriers at 300 K", "program": "The DFT code and BoltzTraP2 26.3.1", "known_error": "We have no test on bands as narrow as its holes', whose masses depend strongly on the functional, and whose real carriers often hop as small polarons, while in our tests the electrons' masses of 12 semiconductors were 8% off HSE06's."}, "notes": ["A carrier's mass is the harmonic mean over directions.", "The distance to the next band is the least at one k-point, among the states within 0.1 eV of the edge.", "The remaining notes are on the crystal's structure and ground state.", "The gap in r²SCAN is typically 20 to 30% too narrow, by our tests."], "structure": {"cell": {"a": 13.27, "b": 5.579, "c": 8.393}, "sites": [["K", "4c", 0.1232, 0.25, 0.007], ["In", "4c", 0.3994, 0.25, 0.1918], ["Se", "4c", 0.2073, 0.25, 0.4856], ["Se", "4c", 0.4379, 0.25, 0.7916], ["O", "4c", 0.331, 0.25, 0.4279], ["O", "4c", 0.4863, 0.25, 0.9779], ["O", "8d", 0.0006, 0.5143, 0.2064], ["O", "8d", 0.2111, 0.0128, 0.6136]], "relaxed_in": "r²SCAN", "starting_structure": "a measured one from the Crystallography Open Database"}, "values": {"electron_mass_mₑ": 0.83, "electron_masses_by_direction_mₑ": {"along b": 0.49, "along c": 0.8, "along a": 3.1}, "electron_density_of_states_mass_mₑ": 1.0, "effective_density_of_conduction_states_at_300_K_per_cm3": 2.6e+19, "conduction_bottom_at": "Γ", "distance_to_the_next_conduction_band_eV": 0.0, "hole_mass_mₑ": 3.6, "hole_masses_by_direction_mₑ": {"along a": 1.6, "along c": 7.2, "along b": 13}, "hole_density_of_states_mass_mₑ": 6.2, "effective_density_of_valence_states_at_300_K_per_cm3": 3.8e+20, "valence_top_at": "Γ", "distance_to_the_next_valence_band_eV": 0.0}, "ground_state": {"method": "r²SCAN", "program": "dft", "energy_above_hull_meV_per_atom": 0, "magnetic_order": "none"}, "run_times": {"this_property": ["r²SCAN single point with band energies, 6 runs (40 atoms, 16 k-points): from 17 s (bands at 26 k-points) to 2.3 min (bands at 320 k-points) on 16 vCPUs (AMD EPYC), summing to 7.5 min.", "r²SCAN single point with band energies (40 atoms, 16 k-points, bands at 1 k-point): 27 s on 4 vCPUs (AMD EPYC).", "BoltzTraP2, band interpolation and Boltzmann transport (40 atoms, 8 bands, 550 irreducible k-points): 12 s on 4 vCPUs (AMD EPYC).", "Together these used 2.0 vCPU-hours."]}}